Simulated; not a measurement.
{"formula": "Zn2PN3", "space_group": "Cmc2_1", "property": "the band gap in LAK, TASK, mTASK or HLE17, semilocal stand-ins for a hybrid", "method": {"name": "a meta-GGA made for gaps, starting from the crystal as relaxed in r²SCAN", "program": "VASP 6.6.1", "settings": {"functional": "TASK"}, "run_in": "TASK", "in_general": "Each meta-GGA is self-consistent on the ground state's structure and magnetic order, without spin–orbit coupling. Against measured gaps, our mean signed errors for s–p semiconductors and for insulators over 4.5 eV were: TASK +0.1 and −0.5 eV, mTASK +0.4 and +0.5, LAK −0.2 and −2.4, HLE17 −0.3 and −1.7, and r²SCAN −0.6 and −2.5. All were low for oxides with empty d shells, and TASK averaged −0.7 in oxides and fluorides. VASP gives the levels, and our own scripts find the band edges. Any check in GPAW calls Libxc through a wrapper of our own for LAK and HLE17, and makes some of its PAW files afresh."}, "values": {"band_gap_in_TASK_in_eV": 3.83, "excess_of_the_least_direct_gap_over_the_band_gap_in_TASK_in_eV": 0.72}, "structure": {"cell": {"a": 9.329, "b": 5.448, "c": 4.931}, "sites": [["Zn", "8b", 0.165, 0.1593, 0], ["P", "4a", 0, 0.3401, 0.4871], ["N", "4a", 0, 0.3811, 0.8335], ["N", "8b", 0.1445, 0.1958, 0.4043]], "relaxed_in": "r²SCAN", "starting_structure": "a calculated one from the Materials Project"}, "notes_on_the_results": {"notes": ["Band gap in TASK, by VASP, on the structure that r²SCAN gave: 3.83 eV, indirect, from a point near k = (0, 0.67, 0) to Γ. The least direct gap is 4.55 eV, at Γ. Here k is in the reciprocal axes of the conventional cell.", "Band gap in r²SCAN itself, by our DFT code in the ground state: 3.12 eV, indirect, from a point near k = (1, 0.32, 0) to Γ."]}, "run_times": {"this_calculation": ["VASP, TASK ground state and band-edge search (12 atoms, 72 k-points): 1.8 min on 16 vCPUs (Intel Xeon)."]}}